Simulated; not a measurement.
{"formula": "SmAuIn", "space_group": "P-62m", "property": "Mössbauer parameters", "of": {"nucleus": "197Au"}, "method": {"name": "r²SCAN", "program": "our DFT code", "known_error": "Those of linear gold(I) were 11 to 38% too small, and those of square-planar gold(III) up to 1.9 mm/s off, most of all where the measured one is near zero."}, "notes": ["Spin–orbit coupling is left out, which can move the gradients at and beside Au and In. In our tests it moved some heavy elements' by next to nothing, and Bi's in Bi₂Se₃ by over half.", "The line was fitted to shifts from −1.47 to +2.45 mm/s, so one outside that range may be further off.", "The remaining notes are on the crystal's structure and ground state.", "Sm is calculated as trivalent, with its 4f electrons held in the core, so their moment and levels are left out. Its PAW file is pslibrary's, regenerated with an added f projector that was set by agreement with VASP.", "The ground state's values with spin–orbit coupling are our DFT code's without it, plus the changes that VASP finds in r²SCAN, since our DFT code can't add it with our PAW files that hold 4f electrons in the core."], "caution": "Some of these results are doubtful; see the notes after them.", "structure": {"cell": {"a": 7.743, "c": 4.096}, "sites": [["Sm", "3f", 0.408, 0, 0], ["Au", "1a", 0, 0, 0], ["Au", "2d", "1/3", "2/3", 0.5], ["In", "3g", 0.745, 0, 0.5]], "relaxed_in": "r²SCAN", "starting_structure": "a measured one from the Crystallography Open Database"}, "values": {"sites": {"Au1": {"isomer_shift_mm_per_s": null, "quadrupole_splitting_mm_per_s": 0.82, "Vzz_1e21_V_per_m2": 7.78, "asymmetry": 0, "Vzz_axis": "along c"}, "Au2": {"isomer_shift_mm_per_s": null, "quadrupole_splitting_mm_per_s": 2.48, "Vzz_1e21_V_per_m2": 23.4, "asymmetry": 0, "Vzz_axis": "along c"}}}, "ground_state": {"method": "r²SCAN", "program": "our DFT code", "energy_above_hull_meV_per_atom": 0, "magnetic_order_without_4f_moments": "none"}, "notes_on_the_results": {"notes": ["The parameters are for atoms at rest. Velocities are for the γ ray of 77.3 keV. The splitting has the sign of eQVzz, for the ground level's tabulated quadrupole moment Q of +547 mb (Stone, IAEA, INDC(NDS)-0833, 2021). A site's number counts its element's sites in the structure's order.", "At Au1 the isomer shift comes out as +4.24 mm/s.", "At Au1, a coarser mesh of k-points changes the quadrupole splitting by 0.08 mm/s.", "At Au2 the isomer shift comes out as +5.23 mm/s.", "By Löwdin's projections in our DFT code, Au1's d orbitals hold 9.55 electrons, and dxy + dx²−y² − (dxz + dyz)/2 − dz² is +0.01, with z along the axis of Vzz; Au2's d orbitals hold 9.56 electrons, and dxy + dx²−y² − (dxz + dyz)/2 − dz² is 0.00, with z along the axis of Vzz. These counts move charge from anions to cations, so they compare only between sites with like neighbours, and to about 0.03 electron. A positive imbalance makes Vzz more positive, but uneven p orbitals, which aren't counted, often outweigh it.", "The isomer shift is against a source in Pt, from the density at the nucleus by a straight line that is fitted to the measured shifts of 12 sites. It misses those by nearly a fifth of their range, so the shift isn't given as a value. Any hyperfine field from the 4f moments of Sm is left out.", "The remaining notes are on the crystal's structure and ground state.", "Learned potentials relaxed some other structures of this formula and put them higher, and DFT didn't calculate them, so one may still be lower."]}, "run_times": {"this_property": ["Our DFT code, r²SCAN single point with electric field gradients (9 atoms, 2,420 k-points): 2.0 min on 4 vCPUs (Intel Xeon).", "Our DFT code, r²SCAN single point with electric field gradients on a coarser k-mesh as a check (9 atoms, 1,296 k-points): 79 s on 4 vCPUs (Intel Xeon).", "Our DFT code, r²SCAN single point (9 atoms, 588 k-points): 41 s on 4 vCPUs (AMD EPYC).", "Together these used 16 vCPU-minutes."]}}